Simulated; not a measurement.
{"formula": "Sc6WO12", "space_group": "R-3", "property": "electric field gradients and quadrupole couplings", "method": {"name": "r²SCAN", "program": "dft", "known_error": "In our tests on 74 crystals, 83 quadrupole couplings of various elements lay typically 10% from the measured ones, and within 25% four times in five, though small ones can be far off."}, "notes": ["The gradients are for atoms at rest. Vzz is the tensor's principal value of largest size. A coupling is the size of eQVzz/h, for the isotope's tabulated quadrupole moment Q (Stone, IAEA, INDC(NDS)-0833, 2021). A site's number counts its element's sites in the structure's order.", "Spin–orbit coupling is left out, which can move the gradients at and beside W. In our tests it moved some heavy elements' by next to nothing, and Bi's in Bi₂Se₃ by over half.", "We haven't compared a gradient at W with measurement, so the known error doesn't cover it.", "The remaining notes are on the crystal's structure and ground state.", "In a wide-gap oxide of Ti, V, Nb, Ta, Mo or W, the gap in r²SCAN is typically 0 to 15% below the measured edge of absorption, by our tests."], "structure": {"cell": {"a": 9.242, "c": 8.728}, "sites": [["Sc", "18f", 0.0331, 0.2498, 0.639], ["W", "3a", 0, 0, 0], ["O", "18f", 0.0243, 0.1847, 0.8796], ["O", "18f", 0.0242, 0.2169, 0.3945]], "relaxed_in": "r²SCAN", "starting_structure": "a calculated one from the Materials Cloud three-dimensional crystals database, as copied in the data set Massive Atomic Diversity"}, "values": {"sites": {"Sc": {"Vzz_1e21_V_per_m2": -5.49, "asymmetry": 0.54, "Vzz_axis": "towards a neighbouring O", "isotope": "45Sc", "quadrupole_coupling_size_MHz": 29.2, "highest_NQR_line_MHz": 6.07}, "W": {"Vzz_1e21_V_per_m2": 12.9, "asymmetry": 0.0}, "O1": {"Vzz_1e21_V_per_m2": -0.96, "asymmetry": 0.54, "isotope": "17O", "quadrupole_coupling_size_MHz": 0.594, "highest_NQR_line_MHz": 0.17}, "O2": {"Vzz_1e21_V_per_m2": 1.87, "asymmetry": 0.6, "isotope": "17O", "quadrupole_coupling_size_MHz": 1.16, "highest_NQR_line_MHz": 0.328}}}, "ground_state": {"method": "r²SCAN", "program": "dft", "energy_above_hull_meV_per_atom": 0, "magnetic_order": "none"}, "run_times": {"this_property": ["r²SCAN single point with electric field gradients (19 atoms, 160 k-points): 11 s on 4 vCPUs (AMD EPYC)."]}}